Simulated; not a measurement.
{"step": "Ru(chd)(CO)3* → Ru(CO)3* + chd*", "covered_by": "Ru*, 36 in the cell, or 22.3 a nm²", "abbreviations": {"chd": "1,3-cyclohexadiene, C6H8"}, "face": "RuAl(100)", "about": "Part of a network of reactions for the thermal atomic layer deposition of RuAl on itself. The slab was cut from the crystal at rev-vdW-DF2's lattice (a = 2.993 Å), and is 8.8 Å thick, with its lowest 57% of atoms held and Al outermost. In rev-vdW-DF2 it had the lowest surface energy of 8 endings of 5 low-index faces that aren't polar, each in its smallest cell, at chemical potentials midway between those of the film's equilibria with its two neighbouring solids. In rev-vdW-DF2's tests of this slab with Cl, CO and an adatom, a finer k-mesh than the energies' moved an energy of adsorption by up to 0.02 eV (0.9%), a wider cell (where the site was the same) by 0.02 eV (0.9%), and more held layers by 0.02 eV (1.2%), where the percentages are of those energies' mean size.", "method": "Plane-wave PAW DFT in our DFT code. rev-vdW-DF2 made the structures and vibrations, from starts that learned potentials proposed, and r²SCAN+rVV10, optB88-vdW and RPBE are single points on those structures. optB88-vdW is close kin to rev-vdW-DF2, so their agreement shows little. RPBE has no dispersion, so it binds large fragments too weakly, to the slab and to each other. A star marks what is adsorbed. Energies are electronic, with no zero-point energy unless they say so. PET-MAD ran with D3 dispersion. The slab is Al72Ru54, with its lowest 72 atoms held, in a cell of 1.61 nm² by 30 Å, with a dipole correction. Its k-mesh is 2×2 shifted for structures and 3×3 for energies, which are extrapolated from a Gaussian smearing of 0.2 eV. Each energy had a search for lower electronic states. rev-vdW-DF2's also tested for a magnet, and the other methods have spin only where it found one. In a bond or a structure the slab's atoms are marked (s) and the layer's (l), and z is from the slab's highest atom under the layer alone. Atoms count as bonded within 1.22 times the sum of their covalent radii plus 0.1 Å, and hollows of different stacking aren't told apart. Wavenumbers are with the slab held still, so by the reduced mass the stretch of a bond to one of its atoms is too low, by up to about half where that atom is much the lighter. The layer is held still too, so the stretch of a heavy atom's bond to one of its light atoms can be several times too low. The layer serves as the surface. Its atoms stay near their places in the lowest arrangement found in which all touch the slab, and none of the slab's moves by over about 1.8 Å. Each energy is taken against that layer alone. Whatever the equation names is added to the whole layer. Whether such a layer would form, or last at a process's temperature, isn't tested here. Each reactant and product is at its lowest found, in a cell of its own with the whole layer.", "the_layer_alone_in_rev-vdW-DF2": {"copies_by_their_bonds": {"Ru to 4 Al and 1 Ru": 18, "Ru to 1 Al": 10, "no bond to the slab": 8}, "contacts_of_bonding_length_between_copies": {"Ru–Ru": 124}}, "search": "The learned potential PET-MAD began 32 scans, and refined the lowest. DFT tried 2 of its lowest paths, and a lower one may exist. Moves between sites are taken to be faster than the step.", "known_errors": ["Against 15 barriers of small molecules on Ru, Rh, Ir and NiAl, derived from measurements (three are those of functionals that match molecular beams, one of them RPBE), the mean absolute error was 0.41 eV (46% of the mean size) in rev-vdW-DF2, 0.50 (55%) in r²SCAN+rVV10, 0.35 (39%) in optB88-vdW and 0.16 (18%) in RPBE. On average rev-vdW-DF2 put the 7 from the gas 0.56 eV (77%) too low, the 5 splittings on the surface 0.29 eV (31%) too low and the 3 recombinations 0.28 eV (22%) too high. In rev-vdW-DF2, 29 differences between them of over 0.2 eV (0.87 on average) were 58% off, and 86% had the right sign. So rev-vdW-DF2 missed our pass mark (0.2 eV and 25%, with differences under 50% off and 85% right in sign). RPBE met it. Trends between faces are barely tested. No measured case had a halogen, a precursor or a large ligand, or was on Mo or a silicide.", "In all 26 whole reactions that were checked against tabulated enthalpies (of metal halides, carbonyls and RuO₄), all four methods put the way from the gaseous precursor to the film too far uphill, by a mean 1.6 to 1.9 eV a molecule (47% to 57% of the mean size). Their spread doesn't show this error, and how it's shared among the steps is unknown.", "That check is of clean faces. Among spectators only two values were checked, water's binding among O on Ru and CO's barrier to burning among O on Rh (with 0.44 of a layer, against the measured 0.5), and the mean absolute error was 0.18 eV (20% of the mean size) in rev-vdW-DF2, 0.33 (37%) in r²SCAN+rVV10, 0.18 (21%) in optB88-vdW and 0.27 (30%) in RPBE. These are too few for a pass.", "A lower arrangement may exist. A fragment that is no step's reactant has seldom had such a start.", "Of 161 random states and tops on covered faces, a search twice as long from another seed found one lower by over 0.1 eV for 29 (18%), by 1.12 eV at most, and only a higher one for 25. It found one for 1 of the 2 that had none.", "In 14 random cases with no spin in the narrower cells, VASP's r²SCAN+rVV10 gave the saddles' heights over their two ends within 0.008 eV of this program's on average (1.0% of their mean size), and 0.04 eV at worst."], "outcome": "The top is a saddle that was converged on DFT's forces, with a negative curvature along its mode. DFT relaxations from its two sides gave the structures before and after it. Those could stop at 0.05 eV/Å, so either may be a shelf and no true minimum.", "top_above_the_reactants_eV": {"covered": {"rev-vdW-DF2": 0.51, "r²SCAN+rVV10": 0.35, "optB88-vdW": 0.36, "RPBE": 0.14, "range": "0.37 eV, 109% of their mean size (0.16 eV without RPBE)"}}, "top_above_the_free_molecule_eV": {"covered": {"rev-vdW-DF2": -4.91, "r²SCAN+rVV10": -5.09, "optB88-vdW": -4.77, "RPBE": -2.28, "range": "2.81 eV, 66% of their mean size (0.32 eV without RPBE)", "signs": "agree"}}, "rates": {"about": "By transition-state theory, at kT/h over the highest in free energy of the top and the two sides, with no tunnelling, diffusion or count of equivalent paths. Where two fragments meet, a constant is per site, and is to be multiplied by both coverages. The adsorbate's atoms vibrate harmonically on a rigid slab, with imaginary modes and those under 50 cm⁻¹ raised to that, which understates the entropy of what is loosely bound. They leave out the layer's own vibrations and the entropy of its arrangements. The products apart have no energy here, so no rise to them is counted.", "°C": [200, 300, 400], "forward": {"rev-vdW-DF2_zero_point_change_to_the_top_eV": 0.03, "rev-vdW-DF2_prefactor_over_the_top_at_300_°C_per_s": "1.1e+13", "log10_rate_constant_per_s": {"rev-vdW-DF2": [7.3, 8.3, 9.0], "r²SCAN+rVV10": [8.9, 9.7, 10.2], "optB88-vdW": [8.9, 9.6, 10.2], "RPBE": [11.2, 11.5, 11.8], "range": [3.9, 3.2, 2.8], "range_without_RPBE": [1.6, 1.4, 1.2]}}, "from_the_gas": {"about": "Of an ideal gas that is trapped at every collision, and then either leaves or takes this step, on 15 sites a nm².", "collisions_per_site_and_s_at_10_Pa": [5000.0, 4500.0, 4200.0], "log10_chance_per_collision": {"rev-vdW-DF2": [0.0, 0.0, 0.0], "r²SCAN+rVV10": [0.0, 0.0, 0.0], "optB88-vdW": [0.0, 0.0, 0.0], "RPBE": [0.0, 0.0, 0.0], "range": [0.0, 0.0, 0.0], "range_without_RPBE": [0.0, 0.0, 0.0]}}}, "in_rev-vdW-DF2": {"apart": {"Ru(chd)(CO)3*": "Ru to 5 Ru; C to 1 Ru (×4); H to 1 Ru; C to 3 Ru; O to 1 Ru"}, "along_the_path": {"before": {"eV_against_the_top_on_the_structures_mesh": -0.1, "parting_Ru1–C6_Å": 2.24, "bonded": "Ru to 4 Ru; C to 1 Ru (×4); O to 1 Ru (×2); C to 2 Ru"}, "top": {"eV_against_the_top_on_the_structures_mesh": 0.0, "parting_Ru1–C6_Å": 2.47, "bonded": "Ru to 5 Ru; C to 1 Ru (×4); O to 1 Ru; C to 2 Ru"}, "after": {"eV_against_the_top_on_the_structures_mesh": -0.51, "parting_Ru1–C6_Å": 3.08, "bonded": "Ru to 5 Ru; C to 2 Ru (×3); H to 1 Ru; C to 1 Ru (×3); O to 1 Ru"}}, "at_the_top": {"bonds_to_the_slab_Å": {"Ru1–Ru(l)": [2.8, 2.81, 2.91, 2.94, 2.97], "C2–Ru(l)": [2.32], "C4–Ru(l)": [2.12], "C14–Ru(l)": [2.15], "C16–Ru(l)": [2.0], "O17–Ru(l)": [2.25], "C18–Ru(l)": [2.04, 2.16]}, "own_bonds_Å": {"C2–C4": 1.47, "Ru1–C6": 2.47, "C4–C6": 1.46, "C6–C8": 1.53, "C8–C11": 1.53, "C2–C14": 1.43, "C11–C14": 1.51, "Ru1–C16": 1.97, "C16–O17": 1.24, "Ru1–C18": 2.1, "C18–O19": 1.25, "Ru1–C20": 1.87, "C20–O21": 1.16}, "bader_charge_e": -1.22, "bader_charges_e": {"Ru1": 0.5, "C2": -0.15, "C4": -0.13, "C6": -0.14, "C8": 0.04, "C11": 0.05, "C14": -0.12, "C16": 0.56, "O17": -1.1, "C18": 0.41, "O19": -1.09, "C20": 0.94, "O21": -1.11}, "work_function_eV": {"the_layer_alone": 5.03, "with_it": 4.83}, "moment_of_the_cell_μB": {"the_layer_alone": 4.89, "with_it": 1.8}, "wavenumbers_cm-1": "112i 49 65 85 94 100 122 128 137 144 171 215 221 276 296 308 326 351 378 403 418 425 462 483 489 496 537 547 589 684 732 794 817 854 876 883 906 966 1018 1035 1075 1118 1170 1192 1265 1284 1309 1310 1339 1342 1369 1401 1416 1458 1972 2676 2801 2884 2963 2973 2993 3013 3035", "structure_Å": "Ru1 0.00 0.00 4.57; C2 -0.06 4.57 5.05; H3 0.70 5.39 5.06; C4 0.49 3.23 5.27; H5 1.53 3.19 5.62; C6 -0.38 2.15 5.72; H7 0.03 1.67 6.62; C8 -1.88 2.43 5.80; H9 -2.37 2.22 4.83; H10 -2.35 1.74 6.52; C11 -2.22 3.88 6.16; H12 -3.30 4.05 6.04; H13 -1.98 4.08 7.22; C14 -1.43 4.89 5.34; H15 -1.63 5.94 5.58; C16 -1.89 -0.53 4.54; O17 -2.75 -1.29 5.02; C18 1.61 -1.30 4.24; O19 2.19 -2.28 4.78; C20 0.10 -0.70 6.31; O21 0.11 -1.15 7.37; Ru(l) 0.13 0.50 1.65; Ru(l) 0.43 2.59 3.25; Ru(l) -2.18 0.54 2.88; Ru(l) 2.33 -0.02 2.82; Ru(l) 0.38 -1.95 2.59; Ru(l) -1.46 4.71 3.20; Ru(l) -4.02 -1.59 3.19"}}, "notes": ["Ru(chd)(CO)3* is bound differently on the clean face (Ru to 1 Al; C to 1 Al; O to 1 Al (×2)), so the two faces' values are of unlike states.", "The clean face's top is no saddle.", "The two faces' tops are bound in unlike ways, so their difference includes a change of path."], "doubts": ["Some of these results are doubtful; see the notes after them."], "notes_on_the_results": {"doubts": ["Ru(chd)(CO)3* moves distant atoms of the slab or the layer by up to 0.57 Å, so its energy may include a change of the face itself.", "Ru(chd)(CO)3* has a moment in r²SCAN+rVV10 and RPBE that differs from rev-vdW-DF2's by over 2 μB, so that energy may include the slab's own magnetism.", "Ru(chd)(CO)3* has a ring that lies on the surface, and holds its Ru by only one carbon, so it's well on the way to splitting.", "On PET-MAD 23 of 112 starts of Ru(chd)(CO)3* broke up, so it may split as it lands. Its state is only the lowest that stayed whole.", "The top has a moment in r²SCAN+rVV10 that differs from rev-vdW-DF2's by over 2 μB, so that energy may include the slab's own magnetism.", "The top had the program's warning on its electronic state: unconfirmed state.", "The layer alone has a moment in r²SCAN+rVV10 and RPBE that differs from rev-vdW-DF2's by over 2 μB, so that energy may include the slab's own magnetism."]}, "run_times": ["a search for a fragment's layers with the learned potential PET-MAD (164 atoms): 3,886 s on 16 vCPUs (AMD EPYC).", "anneals by molecular dynamics, and relaxations with a learned potential, and not DFT (162 atoms): 92 s on one shared H100.", "relaxations with a learned potential, and not DFT (162 atoms): 1 s on one shared H100.", "rev-vdW-DF2 relaxation of a slab in our DFT code, 3 runs (162 atoms): 983 to 1,100 s each on 16 vCPUs (AMD EPYC, Intel Xeon).", "rev-vdW-DF2 single point on a slab in our DFT code, with a search for lower electronic states, 3 runs (162 to 183 atoms): 1,530 to 6,547 s each on 32 vCPUs (AMD EPYC, Intel Xeon).", "a search for a fragment's poses with the learned potential PET-MAD (183 atoms): 2,666 s on 16 vCPUs (Intel Xeon).", "a search for a step's saddles with the learned potential PET-MAD (183 atoms): 2,686 s on 16 vCPUs (Intel Xeon).", "rev-vdW-DF2 search for a saddle and its ends in our DFT code, with the learned potential PET-MAD choosing the steps (183 atoms): 21,915 s on 16 vCPUs (Intel Xeon).", "r²SCAN+rVV10 single point on a slab in our DFT code, with a search for lower electronic states, 2 runs (162 to 183 atoms): 793 to 1,427 s each on 32 vCPUs (AMD EPYC).", "optB88-vdW single point on a slab in our DFT code, with a search for lower electronic states, 2 runs (162 to 183 atoms): 394 to 1,176 s each on 32 vCPUs (AMD EPYC).", "RPBE single point on a slab in our DFT code, with a search for lower electronic states, 2 runs (162 to 183 atoms): 288 to 398 s each on 32 vCPUs (AMD EPYC).", "rev-vdW-DF2 single point on a slab in our DFT code, with a search for lower electronic states (162 atoms): 804 s on 16 vCPUs (Intel Xeon).", "rev-vdW-DF2 force constants of an adsorbate by finite differences in our DFT code, 4 runs (183 atoms): 3,224 to 12,235 s each on 16 vCPUs (AMD EPYC, Intel Xeon)."]}